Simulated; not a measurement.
{"material": "amorphous SiO₂/largely crystalline HfO₂ with an oxide layer of 50% Be and 50% Zr", "family": "dipole layers between amorphous silica and largely crystalline hafnia", "design": {"dopant": "Zr", "codopant": "Be", "share": 50}, "added_cations_1e14_per_cm2": {"Be": 3.63, "Zr": 3.63}, "method": "Learned potentials made this structure. NEP89 quenched the two films, and PET-MAD relaxed them, and then, with every mass set to 25 u, melted the middle of the stack at 5000 K, held it at 3200 K for 4.5 ps, cooled it to 1400 K in 9 ps and then to 100 K, and relaxed it. r²SCAN at 500 eV (PAW, Γ point, dipole correction) then relaxed it for up to 12 steps, towards 0.12 eV/Å. Atoms tagged 0 stayed where the potentials put them, and those tagged 2 moved as one body. The undoped stacks' and crystalline oxides' values were calculated beforehand in the DFT code, with the same PAW files. A threshold shift is the vacuum step of a blank, which is the same stack with a layer of HfO₂, less this stack's.", "check_against_measurements": "This method missed its check: for six elements, differences between mean shifts were 0.32 V off, where 0.25 was allowed and predicting no change gives 0.44. That supports a large change's direction, and not its size. The other quantities are unchecked. No measured shift was compared for Be. No measured shift was compared for Zr.", "limits": "There is no silicon channel, gate metal or fixed charge, and the layer was put at the interface by hand. The potentials have no explicit long-range electrostatics. PET-MAD's energies favour large dipoles more than r²SCAN's do, so it probably exaggerates differences between layers. The slab's free faces can set its gap. The melt's height is fixed by an assumed volume for each oxide, which the added thickness mostly repeats.", "note": "This is one small glass. Its step scatters from glass to glass by 0.6 to 1.2 V, depending on the layer, so only the mean of many is a prediction. A state's shares are as the DFT code divides it among the atoms, and another division would give other shares.", "zero_of_the_shifts": "The blank only adds HfO₂ to HfO₂, which should shift nothing, yet its vacuum step lies 0.26 ± 0.05 V from that of the stack with no layer, for an unknown cause. So the zero of these shifts is unsure by about that much, and those from the blank were mostly more negative than the measured ones.", "threshold_shift_of_all_cells_V": {"mean": 0.034, "standard_error": 0.067, "cells": 128, "mean_from_the_stack_with_no_layer": 0.299}, "r2SCAN": {"vacuum_step_hafnia_less_silica_eV": -2.175, "slab_gap_eV": 4.118, "highest_filled_state_shares": {"O": 0.93, "Si": 0.01, "Hf": 0.03, "Be": 0.03, "Zr": 0.0}, "lowest_empty_state_shares": {"O": 0.4, "Si": 0.0, "Hf": 0.59, "Be": 0.0, "Zr": 0.01}, "threshold_shift_V": 0.655, "largest_force_left_eV_per_angstrom": 0.083, "dopants": {"Be": {"effective_coordination_number": 3.38, "oxygen_bond_angstrom": 1.596, "share_of_its_oxygens_on_Si": 0.33, "share_of_its_oxygens_on_Hf": 0.67}, "Zr": {"effective_coordination_number": 5.14, "oxygen_bond_angstrom": 2.081, "share_of_its_oxygens_on_Si": 0.63, "share_of_its_oxygens_on_Hf": 0.37}}, "Si_O_Si_bridges": 41, "oxygens_on_one_Si": 15, "O_O_bonds": 0}, "structure_from_the_learned_potentials": {"cell_angstrom": [10.5, 10.5, 28.0], "elements": "O Si O Si O O O Si O O Si Si O O Si Si O Si O Si O O O O O O Si O O Si Si O Si O O O O O O O O O Si O Si Si Si Si O O O O O O O O Si Si O O O O Si Si O O Si O O O O Si O O Hf O Hf O O O O O O O Hf Hf O Hf O O O O O O O O O O O Hf O Hf O O O Hf Hf O Hf O Hf O O O O Hf O O O O O Hf Hf Hf O Hf O Hf O O O O O Hf Hf O Hf Hf Hf O Hf O Hf O O Be O O O Zr O O Zr O O Zr Be O O Zr O Be O Be", "tags": "10011010111001110001011000111001110010000001100101111000100010110011111012112111111111122212211122222221211122212221212122211111222121122221112211111111111111111111", "positions_angstrom": [[4.716, 4.024, 11.268], [8.084, 5.656, 6.491], [2.458, 1.23, 7.688], [9.441, 3.24, 11.191], [4.092, 6.158, 9.842], [4.621, 7.228, 5.396], [1.32, 0.778, 10.251], [8.967, 0.831, 7.076], [5.891, 8.182, 10.329], [7.302, 10.274, 10.514], [1.831, 2.107, 11.052], [7.81, 8.662, 6.693], [7.625, 8.585, 8.326], [8.619, 6.949, 10.576], [4.301, 5.602, 11.363], [6.649, 9.257, 9.434], [8.011, 5.58, 8.12], [2.859, 3.557, 5.658], [8.404, 7.239, 6.164], [0.2, 7.369, 15.448], [5.014, 1.647, 7.134], [8.584, 3.401, 12.573], [8.844, 1.842, 10.612], [6.356, 9.006, 6.061], [0.539, 3.223, 7.856], [4.599, 8.04, 7.86], [5.046, 2.454, 11.027], [9.157, 4.448, 10.161], [0.81, 6.396, 14.355], [5.016, 5.669, 5.81], [3.93, 6.607, 8.286], [5.847, 1.822, 12.29], [1.218, 7.382, 9.137], [3.04, 5.893, 12.339], [9.648, 1.973, 6.127], [4.716, 5.544, 7.388], [9.789, 9.884, 10.752], [10.43, 6.488, 8.844], [6.643, 5.344, 5.726], [5.637, 10.237, 8.65], [2.336, 6.854, 8.044], [2.965, 3.714, 7.27], [6.07, 1.26, 8.281], [2.374, 3.05, 9.769], [1.724, 1.692, 14.401], [10.417, 3.417, 6.337], [4.815, 8.59, 6.33], [8.731, 7.261, 12.187], [9.85, 0.458, 8.37], [7.444, 8.202, 12.543], [0.982, 8.82, 15.299], [10.0, 8.184, 12.763], [1.441, 7.195, 10.718], [3.967, 4.629, 5.064], [7.546, 1.38, 7.634], [0.984, 8.976, 8.936], [5.948, 8.008, 11.942], [3.644, 0.997, 6.546], [3.87, 9.921, 6.115], [9.304, 4.615, 6.107], [3.64, 1.522, 11.168], [1.226, 3.705, 5.355], [9.034, 5.873, 9.401], [8.601, 0.37, 11.235], [8.76, 9.914, 6.288], [3.258, 1.998, 5.299], [0.27, 10.288, 9.524], [3.184, 0.849, 14.657], [5.784, 2.212, 9.592], [8.71, 5.935, 13.025], [10.278, 4.51, 17.24], [2.073, 2.758, 8.222], [3.349, 4.506, 17.31], [3.325, 8.995, 21.115], [7.173, 2.34, 13.821], [8.655, 7.55, 19.013], [1.573, 7.881, 21.4], [1.563, 7.575, 19.251], [1.637, 10.29, 19.022], [8.415, 10.252, 18.944], [3.367, 9.93, 17.226], [8.573, 2.298, 19.234], [5.058, 2.346, 19.29], [1.733, 2.939, 15.393], [3.349, 0.903, 18.748], [3.289, 6.06, 18.814], [6.812, 2.041, 17.308], [10.324, 10.468, 22.503], [8.572, 4.065, 22.929], [5.071, 4.065, 22.936], [6.546, 10.02, 17.142], [8.575, 1.259, 22.878], [1.575, 9.319, 22.927], [5.068, 7.55, 19.33], [6.698, 4.144, 13.98], [5.838, 1.221, 15.08], [10.322, 8.995, 21.114], [8.572, 9.317, 22.929], [5.073, 6.508, 22.879], [3.324, 5.215, 22.505], [10.32, 1.218, 20.918], [3.325, 10.464, 22.506], [1.57, 6.509, 22.872], [6.834, 4.618, 17.256], [1.569, 1.261, 22.875], [8.532, 3.429, 17.468], [10.336, 6.054, 18.78], [8.585, 5.007, 19.005], [6.823, 10.466, 22.505], [3.326, 3.745, 21.114], [8.571, 2.63, 21.403], [10.23, 1.893, 17.198], [6.819, 3.746, 21.116], [3.325, 1.218, 20.923], [5.074, 9.316, 22.932], [10.272, 0.715, 18.829], [6.818, 6.469, 20.923], [2.37, 9.174, 12.7], [6.821, 8.997, 21.113], [1.55, 5.0, 18.99], [10.323, 6.467, 20.919], [8.572, 7.88, 21.403], [6.822, 5.214, 22.507], [1.673, 8.778, 17.561], [5.098, 5.052, 19.066], [6.75, 0.859, 18.918], [10.289, 9.574, 17.561], [4.984, 8.717, 17.737], [1.576, 4.067, 22.929], [3.324, 6.468, 20.921], [5.076, 1.259, 22.881], [6.672, 7.509, 17.285], [8.574, 6.506, 22.873], [1.516, 3.521, 17.344], [6.879, 6.123, 18.774], [10.324, 3.743, 21.114], [5.073, 7.878, 21.404], [1.575, 2.629, 21.402], [10.324, 5.215, 22.502], [3.388, 7.421, 17.324], [5.137, 3.558, 17.659], [0.427, 7.016, 17.03], [5.072, 2.628, 21.406], [6.822, 1.22, 20.921], [0.523, 3.075, 11.412], [9.585, 1.507, 15.755], [8.563, 0.423, 12.878], [5.074, 9.181, 12.635], [1.936, 1.662, 12.764], [1.647, 7.294, 12.653], [8.489, 0.12, 15.703], [8.551, 2.653, 15.456], [9.667, 9.714, 14.236], [0.285, 0.926, 14.699], [3.947, 1.939, 16.999], [8.35, 8.858, 17.325], [6.91, 0.764, 16.163], [5.027, 10.241, 19.16], [1.704, 2.314, 18.999], [3.694, 0.073, 12.751], [5.492, 6.462, 12.101], [4.354, 1.286, 15.634], [9.133, 7.987, 15.446], [7.916, 4.709, 13.223]]}, "structure_after_r2SCAN": {"cell_angstrom": [10.5, 10.5, 28.0], "elements": "O Si O Si O O O Si O O Si Si O O Si Si O Si O Si O O O O O O Si O O Si Si O Si O O O O O O O O O Si O Si Si Si Si O O O O O O O O Si Si O O O O Si Si O O Si O O O O Si O O Hf O Hf O O O O O O O Hf Hf O Hf O O O O O O O O O O O Hf O Hf O O O Hf Hf O Hf O Hf O O O O Hf O O O O O Hf Hf Hf O Hf O Hf O O O O O Hf Hf O Hf Hf Hf O Hf O Hf O O Be O O O Zr O O Zr O O Zr Be O O Zr O Be O Be", "tags": "10011010111001110001011000111001110010000001100101111000100010110011111012112111111111122212211122222221211122212221212122211111222121122221112211111111111111111111", "positions_angstrom": [[4.748, 3.936, 11.252], [8.084, 5.656, 6.491], [2.458, 1.23, 7.688], [9.449, 3.168, 11.12], [4.148, 6.114, 9.821], [4.621, 7.228, 5.396], [1.329, 0.783, 10.173], [8.967, 0.831, 7.076], [5.885, 8.169, 10.325], [7.314, 10.224, 10.505], [1.842, 2.086, 10.984], [7.81, 8.662, 6.693], [7.625, 8.585, 8.326], [8.568, 6.791, 10.571], [4.421, 5.53, 11.315], [6.637, 9.238, 9.419], [8.011, 5.58, 8.12], [2.859, 3.557, 5.658], [8.404, 7.239, 6.164], [0.336, 6.984, 15.137], [5.014, 1.647, 7.134], [8.512, 3.334, 12.442], [8.859, 1.775, 10.533], [6.356, 9.006, 6.061], [0.539, 3.223, 7.856], [4.599, 8.04, 7.86], [5.087, 2.381, 10.961], [9.248, 4.36, 10.063], [0.832, 6.0, 14.006], [5.016, 5.669, 5.81], [3.93, 6.607, 8.286], [5.845, 1.675, 12.216], [1.223, 7.379, 9.122], [3.228, 5.896, 12.339], [9.648, 1.973, 6.127], [4.716, 5.544, 7.388], [9.834, 9.839, 10.742], [10.43, 6.488, 8.844], [6.643, 5.344, 5.726], [5.637, 10.237, 8.65], [2.336, 6.854, 8.044], [2.965, 3.714, 7.27], [6.07, 1.26, 8.281], [2.358, 3.092, 9.768], [1.914, 1.451, 14.204], [10.417, 3.417, 6.337], [4.815, 8.59, 6.33], [8.726, 7.073, 12.163], [9.85, 0.458, 8.37], [7.532, 8.145, 12.505], [1.241, 8.357, 14.894], [10.071, 7.952, 12.593], [1.544, 7.109, 10.666], [3.967, 4.629, 5.064], [7.546, 1.38, 7.634], [0.984, 8.976, 8.936], [6.033, 7.895, 11.92], [3.644, 0.997, 6.546], [3.87, 9.921, 6.115], [9.304, 4.615, 6.107], [3.73, 1.412, 10.915], [1.226, 3.705, 5.355], [9.059, 5.805, 9.367], [8.63, 0.317, 11.173], [8.76, 9.914, 6.288], [3.258, 1.998, 5.299], [0.278, 10.283, 9.496], [3.34, 0.576, 14.416], [5.895, 2.243, 9.562], [8.57, 5.822, 13.09], [10.532, 4.103, 16.994], [2.073, 2.758, 8.222], [3.613, 4.074, 17.058], [3.606, 8.493, 20.808], [7.273, 2.102, 13.697], [8.933, 7.106, 18.732], [1.853, 7.378, 21.094], [1.832, 7.116, 18.926], [1.918, 9.81, 18.706], [8.695, 9.805, 18.65], [3.642, 9.482, 16.89], [8.845, 1.831, 18.951], [5.336, 1.868, 18.992], [1.927, 2.68, 15.191], [3.622, 0.425, 18.455], [3.565, 5.609, 18.506], [7.077, 1.605, 17.037], [10.604, 9.965, 22.196], [8.853, 3.563, 22.622], [5.352, 3.562, 22.63], [6.8, 9.576, 16.843], [8.855, 0.757, 22.571], [1.856, 8.817, 22.62], [5.326, 7.071, 19.011], [6.718, 3.869, 14.045], [6.026, 0.835, 14.882], [10.603, 8.493, 20.807], [8.852, 8.815, 22.622], [5.353, 6.006, 22.573], [3.605, 4.713, 22.198], [10.601, 0.716, 20.612], [3.606, 9.962, 22.199], [1.85, 6.007, 22.565], [7.096, 4.184, 16.994], [1.85, 0.758, 22.569], [8.795, 3.016, 17.221], [10.591, 5.624, 18.476], [8.844, 4.568, 18.748], [7.104, 9.963, 22.199], [3.606, 3.243, 20.808], [8.852, 2.127, 21.096], [10.509, 1.499, 16.931], [7.1, 3.244, 20.809], [3.605, 0.716, 20.616], [5.354, 8.814, 22.626], [10.559, 0.268, 18.52], [7.098, 5.967, 20.617], [2.375, 9.193, 12.42], [7.101, 8.494, 20.806], [1.811, 4.561, 18.722], [10.603, 5.965, 20.612], [8.852, 7.378, 21.096], [7.102, 4.712, 22.2], [1.943, 8.329, 17.24], [5.369, 4.579, 18.792], [7.011, 0.394, 18.616], [10.576, 9.176, 17.216], [5.251, 8.248, 17.412], [1.856, 3.565, 22.622], [3.605, 5.966, 20.615], [5.357, 0.757, 22.575], [6.957, 7.069, 17.007], [8.855, 6.004, 22.566], [1.765, 3.101, 17.153], [7.138, 5.668, 18.478], [10.605, 3.241, 20.807], [5.354, 7.376, 21.098], [1.855, 2.127, 21.095], [10.604, 4.713, 22.196], [3.648, 6.964, 17.009], [5.397, 3.119, 17.374], [0.618, 6.621, 16.707], [5.353, 2.126, 21.099], [7.102, 0.718, 20.615], [0.507, 2.972, 11.446], [9.809, 1.176, 15.501], [8.618, 0.351, 12.812], [5.1, 8.958, 12.691], [2.141, 1.64, 12.606], [1.786, 7.223, 12.582], [8.724, -0.188, 15.493], [8.798, 2.337, 15.215], [9.82, 9.473, 13.966], [0.509, 0.612, 14.444], [4.142, 1.522, 16.755], [8.61, 8.435, 17.06], [7.143, 0.34, 15.901], [5.29, 9.752, 18.852], [1.954, 1.83, 18.769], [3.816, -0.058, 12.46], [5.696, 6.312, 11.999], [4.54, 0.867, 15.396], [9.328, 7.708, 15.186], [7.845, 4.546, 13.232]]}, "run_times": ["melt and quench of 2 cells with the learned potential PET-MAD, 64 runs (164 atoms): 2,131 to 5,766 s each on 4 vCPUs (AMD EPYC, Intel Xeon).", "r²SCAN relaxation, 128 runs (164 atoms): 101 to 643 s each on 16 vCPUs (AMD EPYC, Intel Xeon).", "HSE06 single point, 4 runs (164 atoms): 531 to 794 s each on 16 vCPUs (AMD EPYC, Intel Xeon)."]}